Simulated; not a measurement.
{"formula": "Cs2LiVO4", "space_group": "Cmc2_1", "property": "large polarons", "method": {"name": "r²SCAN, by Fröhlich's model and Feynman's solution of it, from the band masses, the Born charges and the vibrations at Γ", "program": "dft", "known_error": "In our tests on six simple semiconductors and halides, the electrons' coupling lay within 20% of the value that follows from measurements in five (listed by Devreese, arXiv:cond-mat/0004497) and was half of it in CuCl (whose measured phonon we took from memory), and holes, edges of d or f bands and compounds of Pb, Bi or Po weren't tested."}, "notes": ["Masses are in electron masses, at the polar phonons' energy from each band edge, and α is the Fröhlich coupling. The model leaves out short-range forces, which can trap a carrier whatever its α.", "Here k is in the reciprocal vectors of the cell that is given.", "The remaining notes are on the crystal's structure and ground state.", "In a chromate or an alkali metal's vanadate, the gap in r²SCAN can be too wide, as four were by 15 to 23% in our tests."], "values": {"electron_frohlich_coupling": null, "electron_polaron_binding_meV": null, "electron_polaron_mass_m_e": null, "hole_frohlich_coupling": 15.0, "hole_polaron_binding_meV": null, "hole_polaron_mass_m_e": null, "mean_longitudinal_polar_phonon_meV": 32}, "structure": {"cell": {"a": 6.029, "b": 12.244, "c": 8.2}, "sites": [["Cs", "4a", 0, 0.0704, 0], ["Cs", "4a", 0, 0.3935, 0.1363], ["Li", "4a", 0, 0.2044, 0.4144], ["V", "4a", 0, 0.2999, 0.6961], ["O", "4a", 0, 0.1629, 0.6508], ["O", "4a", 0, 0.3612, 0.5084], ["O", "8b", 0.2344, 0.3356, 0.8021]], "relaxed_in": "r²SCAN", "starting_structure": "a measured one from the Crystallography Open Database"}, "ground_state": {"method": "r²SCAN", "program": "dft", "energy_above_hull_meV_per_atom": 0, "magnetic_order": "none"}, "notes_on_the_results": {"notes": ["ε∞ is 2.95 and ε₀ is 7.83, and 1/ε∞ − 1/ε₀, as a mean over directions, is 0.212. The longitudinal polar modes that screen most lie between 16 and 110 meV. One mean stands for them only roughly.", "Electrons, at the zone-boundary point k = (0.5, 0.5, 0): the conductivity mass is 5.3, and α uses ⟨√m⟩² = 4.4. Summed over the polar modes, α is 10.01, and with a mean phonon of 32 meV the length √(ħ/2mω) is 5.2 Å. The polaron is bound by 433 meV, and its mass is 610. The polaron's binding and mass are unsure, since so strongly coupled a carrier may well trap itself and hop, which a large polaron's model doesn't describe. None of these numbers for the electrons counts as a value, since in r²SCAN another valley at a point near k = (0, 0.54, 0), or a flat stretch of the band, lies within 0.05 eV of their edge, and the model leaves that out.", "Holes, at the zone-boundary point k = (0, 1, 0): the conductivity mass is 6.2, and α uses ⟨√m⟩² = 9.5. Summed over the polar modes, α is 15.03, and with a mean phonon of 31 meV the length √(ħ/2mω) is 3.6 Å. The polaron is bound by 831 meV, and its mass is 13000. With the band's anisotropy, the coupling adds to the polaron's mass, to first order, as α = 23.07 would in a round band. By direction and band, the masses run from about 2.8 to 220 or more, so one mass stands for them only roughly. The polaron's binding and mass count as no value, since so strongly coupled a carrier may well trap itself and hop, which a large polaron's model doesn't describe. Many carriers would lie further from the edge than the band was followed, so the conductivity mass and the polaron's mass are rough.", "Each band within 0.12 eV of an edge is calculated out to 0.4 Å⁻¹ from it, and interpolated smoothly between the calculated directions. The conductivity mass is from the carriers' mean squared speed in those bands, by Boltzmann's weights. Their kT is set to two fifths of the phonons' energy, so that a parabolic band's current would be carried at that energy.", "For the coupling and the range of masses, a band is taken as a parabola in each direction, which understates α and the polaron's mass where it flattens further out. Where it doesn't reach the phonons' energy, the parabola is fitted where it comes nearest to that, and is rough. In the coupling, a split-off band counts by its Boltzmann factor at 300 K, or is left out if it's over 0.04 eV away and flat in some direction. A polaron's mass is the conductivity mass times the factor that Feynman's whole solution gives for the ellipsoid that best fits its band."]}, "run_times": {"this_property": ["r²SCAN DFPT Γ-point phonons, permittivity and Born charges with their ground state (16 atoms, 45 k-points, further k-points of its own for the field's response): 41 s on 16 vCPUs (AMD EPYC).", "r²SCAN single point with band energies, 2 runs (16 atoms, 45 k-points): 13 s (bands at 56 k-points) and 18 s (bands at 91 k-points) on 16 vCPUs.", "r²SCAN single point with band energies, 3 runs (16 atoms, 45 k-points): from 16 s to 18 s (both of those: bands at 7 k-points) on 4 vCPUs (AMD EPYC), summing to 51 s.", "r²SCAN single point with band energies (16 atoms, 45 k-points, bands at 169 k-points): 47 s on 4 vCPUs (Intel Xeon).", "Together these used 26 vCPU-minutes."]}}